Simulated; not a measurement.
{"formula": "Ta5B6", "space_group": "Cmmm", "property": "surface energy and work function", "of": {"face": "(1 3 1)", "termination": "B, with TaB at 0.18 Å beneath it as cut"}, "method": {"name": "r²SCAN on a slab", "program": "dft", "known_error": "In our r²SCAN tests, work functions were 0.2 eV too low on average and up to 0.7 (37 faces of 16 crystals), and five elements' mean surface energies within 21% of measurement; compounds' are untested."}, "notes": ["The surface stress is rough: in our test on one face of a metal, it went from 0.8 to 1.9 N/m with the mesh and the thickness.", "The slab is bare and stoichiometric. A learned potential (PET-OMat) chose its cut and starting positions, from which r²SCAN relaxed it. A reconstruction may have been missed, and no other thickness was tried.", "The values leave out spin–orbit coupling."], "values": {"surface_energy_J_per_m2": 2.95, "work_function_eV": 4.37, "tensile_surface_stress_averaged_over_directions_N_per_m": 4.5, "outer_atoms_move_out_from_slab_middle_A": {"B": -0.06}}, "structure": {"cell": {"a": 3.144, "b": 22.656, "c": 3.286}, "sites": [["Ta", "2a", 0, 0, 0], ["Ta", "4i", 0, 0.3857, 0], ["Ta", "4j", 0, 0.1944, 0.5], ["B", "4i", 0, 0.2733, 0], ["B", "4j", 0, 0.0825, 0.5], ["B", "4j", 0, 0.4604, 0.5]], "relaxed_in": "r²SCAN", "starting_structure": "a measured one from the Crystallography Open Database", "slab": {"atoms": 55, "thickness_A": 10.9, "surface_cell": {"a": 4.55, "b": 11.9, "gamma": 96.2}}}, "ground_state": {"method": "r²SCAN", "program": "dft", "energy_above_hull_meV_per_atom": 0, "magnetic_order": "none"}, "notes_on_the_results": {"notes": ["The cut breaks 33.5 Ta–B (2.36 to 2.49 Å), 31.6 Ta–Ta (2.91 to 3.29 Å) and 5.6 B–B (1.85 to 1.89 Å) bonds per nm², for the two new faces together."]}, "run_times": {"this_property": ["The learned potential PET-OMat, screening and relaxations of candidate slabs, 3 runs (at most 112 atoms): from 43 s (1 face) to 6.0 min (15 faces) on 16 vCPUs (AMD EPYC), summing to 8.2 min.", "r²SCAN relaxation in a fixed cell, 3 runs (cell with vacuum): from 14 s (11 atoms, 132 k-points, 6 steps) to 14 min (55 atoms, 32 k-points, 7 steps) on 16 vCPUs, summing to 18 min.", "r²SCAN single point, 5 runs: from 10 s (11 atoms, 1,836 k-points) to 89 s (44 atoms, 90 k-points, cell with vacuum) on 16 vCPUs (AMD EPYC), summing to 3.3 min.", "r²SCAN single point (11 atoms, 306 k-points, cell with vacuum): 23 s on 4 vCPUs (AMD EPYC).", "Together these used 7.8 vCPU-hours.", "These runs were for 3 cuts of its faces together."]}}